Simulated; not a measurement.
{"formula": "NaAlF5", "space_group": "C2/c", "property": "effective masses", "method": {"name": "r²SCAN without spin–orbit coupling or phonons, as the bare bands' conductivity masses, averaged over each edge's carriers at 300 K", "program": "The DFT code and BoltzTraP2 26.3.1"}, "notes": ["A carrier's mass is the harmonic mean over directions.", "The distance to the next band is the least at one k-point, among the states within 0.1 eV of the edge.", "A density-of-states mass is that of one band with both spins which would hold as many carriers.", "The moments are held in their order, which a real crystal may have lost at 300 K. Another order, even of nearly the same energy, can halve or double a heavy mass.", "Coordinates of k are in the reciprocal axes of the conventional cell.", "The remaining notes are on the crystal's structure and ground state.", "By the formula's charges, its anions' p bands have holes, which r²SCAN tends to spread too far. A real crystal would probably trap those, on single anions or between two, and so have a wider gap.", "r²SCAN can choose the wrong magnetic order, or give one to a crystal that really has none."], "caution": "Some of these results are doubtful; see the notes after them.", "values": {"electron_mass_mₑ": 9.8, "electron_masses_by_direction_mₑ": {"at 11° from a": 5.5, "along b": 11, "at 11° from the normal to the ab plane": 27}, "electron_density_of_states_mass_mₑ": 6.5, "effective_density_of_conduction_states_at_300_K_per_cm3": 4.2e+20, "conduction_bottom_at": "zone-boundary point k = (1, 0, 0)", "distance_to_the_next_conduction_band_of_its_spin_eV": 0.0, "distance_to_the_conduction_bottom_of_the_other_spin_eV": "over 5", "hole_mass_mₑ": 8.7, "hole_masses_by_direction_mₑ": {"along c": 4.3, "normal to the bc plane": 17, "along b": 19}, "hole_density_of_states_mass_mₑ": 7.4, "effective_density_of_valence_states_at_300_K_per_cm3": 5.1e+20, "valence_top_at": "near k = (0.46, 0, 0.03)", "distance_to_the_next_valence_band_of_its_spin_eV": 0.0, "distance_to_the_valence_top_of_the_other_spin_eV": 0.21}, "structure": {"cell": {"a": 8.799, "b": 6.342, "c": 7.215, "beta": 114.31}, "sites": [["Na", "4e", 0, 0.4542, 0.25], ["Al", "4a", 0, 0, 0], ["F", "4e", 0, 0.0573, 0.25], ["F", "8f", 0.0139, 0.2748, 0.9681], ["F", "8f", 0.22, 0.0223, 0.6139]], "relaxed_in": "r²SCAN", "starting_structure": "a calculated one from the Alexandria database"}, "ground_state": {"method": "r²SCAN", "program": "dft", "energy_above_hull_meV_per_atom": 119, "magnetic_order": "ferromagnetic", "kind_of_order_is_decided_in_this_method": false}, "notes_on_the_results": {"notes": ["Electrons, whose edge lies at the zone-boundary point k = (1, 0, 0): 5.52 mₑ at 11° from a, 11.3 along b and 27.2 at 11° from the normal to the ab plane, with a harmonic mean of 9.78. Their density-of-states mass, that of one band with both spins which would hold as many carriers as all their valleys do, is 6.50 mₑ. At the edge's own wavevector, the next band of its spin lies 0.18 eV higher. Among the states within 0.1 eV of the edge, that vertical distance falls to zero. The other spin's edge lies about 8.55 eV higher.", "HSE06 puts the valence top at Γ, so the holes' masses may differ from these.", "The gap of these bands, 0.16 eV, is well under HSE06's, 0.70, so their edges may be other states than the real ones, or have other shapes.", "The remaining notes are on the crystal's structure and ground state.", "The magnetic order is undecided, since the lowest states are too close to rank with confidence.", "The gap depends on the order: in r²SCAN and on the same k-points, another state, with opposed spins and no net moment, has a gap that is 0.12 eV wider."], "on_the_method": {"known_error": "We have no test on magnets or on bands as narrow as its electrons' and holes', whose masses depend strongly on the functional, and whose real carriers often hop as small polarons."}}, "run_times": {"this_property": ["r²SCAN single point with band energies, 5 runs (14 atoms, 245 k-points, spin-polarised): from 17 s (bands at 81 k-points) to 62 s (bands at 80 k-points) on 16 vCPUs (Intel Xeon), summing to 2.6 min.", "BoltzTraP2, band interpolation and Boltzmann transport (14 atoms, 11 bands, 412 irreducible k-points): 9 s on 4 vCPUs (AMD EPYC).", "Together these used 42 vCPU-minutes."]}}